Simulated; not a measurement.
{"formula": "Ni2Si", "space_group": "Pnma", "property": "core-level shift in X-ray photoemission", "of": {"line": "Si 2p", "reference": "silicon, in space group 227"}, "method": {"name": "r²SCAN without spin–orbit coupling, with a core electron lifted to the Fermi level on one atom in a supercell of 48 atoms, and the valence electrons relaxed (ΔSCF). Our own script subtracts the reference crystal's result", "program": "VASP 6.6.1, with our DFT code and pydefect 0.10.1 for a charged supercell's images", "known_error": "In our tests on 43 lines of metals it missed the measured shifts by 0.3 eV on average, and Pd's and Pt's in intermetallics were about 0.6 too high."}, "notes": ["The reference is counted from its valence band's top, so the shift is higher than it would be from its Fermi level, by up to its gap. The reference's hole is corrected for its periodic images, and that is subtracted with it.", "A positive shift is a higher binding energy than the reference's. The initial-state part is from the level's depth in the ground state, and the screening part is positive where the hole is screened less well than in the reference. Satellites, vibrations and surfaces are left out.", "The level's depth is from the crystal's own cell, and the screening part from two runs of the supercell with the same settings, with the hole and without. There the hole's atom is a species of its own, and the others may have softer PAW files.", "The reference was calculated at its measured structure."], "values": {"binding_energy_from_the_fermi_level_eV": 99.49, "binding_energy_shift_eV": 0.7, "initial_state_part_eV": 0.92, "screening_part_eV": -0.21, "counted_from": "the Fermi level", "reference_counted_from": "the valence band's top"}, "structure": {"cell": {"a": 4.935, "b": 3.698, "c": 7.006}, "sites": [["Ni", "4c", 0.042, 0.25, 0.2058], ["Ni", "4c", 0.1707, 0.25, 0.56], ["Si", "4c", 0.2102, 0.25, 0.8857]], "relaxed_in": "r²SCAN", "starting_structure": "a measured one from the Crystallography Open Database"}, "ground_state": {"method": "r²SCAN", "program": "our DFT code", "energy_above_hull_meV_per_atom": 0, "magnetic_order": "none"}, "run_times": {"this_property": ["Our DFT code, r²SCAN DFPT permittivity and Born charges with their ground state (2 atoms, 9×9×9 k-mesh, 9×9×9 k-mesh for the density and further k-points of its own for the field's response): 3 s on 4 vCPUs (AMD EPYC).", "pydefect, image-charge correction: 2 s on 4 vCPUs (AMD EPYC).", "Its runs, timed or not, include those on its reference."]}}